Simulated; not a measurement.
{"formula": "NaAc2PtO6", "space_group": "P2_1/c", "property": "relaxed structure and formation energy", "method": {"name": "r²SCAN", "program": "our DFT code", "known_error": "On oxides and halides in our tests, it missed measured formation enthalpies by 0.07 eV per atom and volumes by 1% on average."}, "notes": ["A learned potential took the relaxation's first steps, and DFT finished it. No distortion of lower symmetry was looked for, except any that an order of spins or orbitals brings, so the crystal may be unstable against one.", "The values with spin–orbit coupling rest on a further run, with no atom moved and the spins started along c. All the others leave it out. In our tests on six compounds, our DFT code and VASP differed by 0.01 eV per atom on average in the coupling's effect on the formation energy.", "The hull is built from a list of measured and predicted phases of these elements, in the same method. Most of those were relaxed by a learned potential and then loosely by DFT, which in a few left the potential's cell as it was.", "In our tests the cohesive energies of 22 transition metals missed by 0.4 eV per atom on average, and a compound carries its elements' errors in proportion.", "The states at the Fermi level are averaged over about 0.1 eV.", "A label such as O1 counts that element's sites, in the structure's order.", "The formation energy is relative to bcc Na, fcc Pt, fcc Ac and O₂ molecules.", "Our list of phases has no other structure of this formula, so none was compared.", "Actinium has no stable isotope, so this crystal is radioactive.", "Without a U, r²SCAN can turn an insulating oxide or halide with moments into a metal.", "The magnetic orders were compared without spin–orbit coupling, which is strong on Pt, and can change which is lowest.", "r²SCAN can give a metal moments that are too large, or that the real one lacks, and can choose the wrong order."], "structure": {"cell": {"a": 5.747, "b": 5.956, "c": 9.988, "beta": 124.95}, "sites": [["Na", "2a", 0, 0, 0], ["Pt", "2d", 0.5, 0, 0.5], ["Ac", "4e", 0.2375, 0.0543, 0.7486], ["O", "4e", 0.1752, 0.1873, 0.4571], ["O", "4e", 0.2744, 0.7229, 0.4557], ["O", "4e", 0.3454, 0.025, 0.2655]], "relaxed_in": "r²SCAN", "before_relaxation": {"source": "a calculated one from the Alexandria database", "space_group": "P2_1/c", "cell": {"a": 5.769, "b": 6.109, "c": 10.044, "beta": 124.82}, "sites": [["Na", "2a", 0, 0, 0], ["Pt", "2d", 0.5, 0, 0.5], ["Ac", "4e", 0.2346, 0.0641, 0.7488], ["O", "4e", 0.1672, 0.18, 0.4546], ["O", "4e", 0.274, 0.7206, 0.4476], ["O", "4e", 0.359, 0.0338, 0.2659]]}}, "values": {"formation_energy_eV_per_atom": -2.401, "energy_above_hull_meV_per_atom": 0, "cohesive_energy_eV_per_atom": 5.49, "band_gap_eV": 0.0, "states_at_fermi_level_per_eV_per_atom": 0.41, "unenhanced_sommerfeld_coefficient_mJ_per_K2_per_mol_of_atoms": 0.98, "density_g_per_cm3": 9.1, "volume_Å3_per_atom": 14.01, "magnetic_order": "ferromagnetic", "kind_of_order_is_decided_in_this_method": true, "net_moment_μB_per_formula_unit": 1.0, "formation_energy_with_spin_orbit_eV_per_atom": -2.415, "band_gap_with_spin_orbit_eV": 0.0, "states_at_fermi_level_with_spin_orbit_per_eV_per_atom": 0.38, "dimensions_of_bonding": 3, "is_polar": false, "nearest_neighbours_Å": {"Pt–O": 1.98, "Na–O": 2.23, "Ac–O": 2.52}, "neighbours": {"Na": "6 O (2 at 2.23, 2 at 2.27 and 2 at 2.29 Å) [NaO₆ octahedron]", "Pt": "6 O (2 at 1.98, 2 at 1.99 and 2 at 2.00 Å) [PtO₆ octahedron]", "Ac": "8 O at 2.52 to 2.85 Å [1 more O at 3.30 Å]", "O1": "1 Pt at 2.00 Å, 1 Na at 2.27 Å and 3 Ac (1 at 2.52, 1 at 2.77 and 1 at 2.84 Å)", "O2": "1 Pt at 1.99 Å, 1 Na at 2.29 Å and 3 Ac (1 at 2.56, 1 at 2.78 and 1 at 2.85 Å)", "O3": "1 Pt at 1.98 Å, 1 Na at 2.23 Å and 2 Ac at 2.53 and 2.56 Å"}, "shortest_distances_of_other_pairs_Å": {"Na–Ac": 3.35, "Pt–Ac": 3.36}, "lowest_mixture_of_other_formulas": [{"formula": "Ac5Pt2O12", "space_group": "C2/m", "share_of_atoms": 0.475, "formation_energy_eV_per_atom": -2.675, "structure_is_from": "Alexandria"}, {"formula": "Na2PtO3", "space_group": "Fddd", "share_of_atoms": 0.3, "formation_energy_eV_per_atom": -1.335, "structure_is_from": "the Materials Project"}, {"formula": "Ac2O2(O2)", "space_group": "C2/m", "share_of_atoms": 0.225, "formation_energy_eV_per_atom": -3.087, "structure_is_by_analogy": true}], "energy_above_that_mixture_meV_per_atom": -35}, "notes_on_the_results": {"notes": ["Through its 6 O, Na shares faces with 2 Ac, edges with 4 Ac, and corners with 6 Pt and 2 Ac. Through its 6 O, Pt shares faces with 2 Ac, edges with 4 Ac, and corners with 6 Na and 2 Ac. Through its 8 O, Ac shares faces with 1 Na and 1 Pt, edges with 2 Na, 2 Pt and 4 Ac, and corners with 1 Na, 1 Pt and 6 Ac.", "The relaxed crystal is itself among the listed phases, one from Alexandria."]}, "run_times": {"relaxation_and_ground_state": ["The learned potential PET-MAD, first guess at the structure, which DFT may not use (20 atoms): 10 s on 4 vCPUs (AMD EPYC).", "Our DFT code, r²SCAN single point, 2 runs (20 atoms): 59 s (96 k-points, light settings) and 98 s (36 k-points, spin-polarised) on 4 vCPUs (Intel Xeon).", "Our DFT code, r²SCAN single point, 14 runs (spin-polarised): from 36 s (20 atoms, 96 k-points, light settings) to 6.7 min (40 atoms, 168 k-points) on 16 vCPUs (Intel Xeon), summing to 28 min.", "Our DFT code, r²SCAN relaxation, 5 runs (spin-polarised): from 6.7 min (20 atoms, 140 k-points, 8 steps) to 19 min (40 atoms, 32 k-points, 8 steps) on 16 vCPUs (Intel Xeon), summing to 68 min.", "Our DFT code, r²SCAN single point with band energies, 3 runs (20 atoms, 336 k-points, spin-polarised): from 2.6 min (bands at 11 k-points) to 5.1 min (bands at 241 k-points) on 16 vCPUs (Intel Xeon), summing to 11 min.", "Our DFT code, r²SCAN single point with density of states (20 atoms, 64 k-points, 512-point k-mesh for the density of states, spin-polarised): 91 s on 16 vCPUs (Intel Xeon).", "Our DFT code, r²SCAN+SOC single point with density of states (20 atoms, 64 k-points, 512-point k-mesh for the density of states): 18 min on 16 vCPUs (Intel Xeon).", "Together these used 34 vCPU-hours."]}}